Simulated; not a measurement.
{"formula": "Cs2RbInCl6", "space_group": "Pmmn", "property": "orbital make-up of the electronic states", "method": {"name": "r²SCAN+rVV10, with Löwdin's projections of the states", "program": "our DFT code", "known_error": "In our tests on 61 crystals, our DFT code and VASP agreed within 0.05 eV on a centre and 1 point on a share nine times in ten, but another choice of orbitals often changes a share by 10 to 60% of itself, and typically moves a centre by 0.1 eV, or by 0.3 for an early metal's d and 0.7 for a metal's p."}, "notes": ["Our DFT code projects the states on free atoms' orbitals, made orthogonal by Löwdin's method, and our own script averages over energy, so counts and shares are approximate.", "A shell's centre is the mean energy of the middle 80% of its filled states, over all its element's atoms, and its marks are the means around their 10% and 90% points. Its count includes its share of the bonds, so a formally empty shell has one too.", "Energies are from the valence-band top, and states are counted down to −17 eV. A shell may have gaps between its marks, so its centre is a mean and needn't be a level. Weight in a distant band can pull a mark far out, and the centre too.", "The shares of the highest filled and the lowest empty state are means over any states that are degenerate with them. Those within 0.3 eV can differ, since a flatter band nearby can outweigh that state.", "The rest of the states lies in shells that aren't named, such as most elements' outer s, or in no orbital, as between the atoms. Most metals' empty p shells aren't projected on, so their neighbours' counts and shares take in part of that weight.", "The empty d shell of Cs isn't projected on, so the other atoms' shares take in part of that weight.", "These states are calculated without spin–orbit coupling, which would split Cs 5p, In 5p and Rb 4p.", "The remaining notes are on the crystal's structure and ground state.", "The gap of a halide in r²SCAN+rVV10 is typically 25 to 35% too narrow, by our tests."], "structure": {"origin_choice": 2, "cell": {"a": 7.53, "b": 11.05, "c": 8.297}, "sites": [["Cs", "4e", 0.25, 0.017, 0.2126], ["Rb", "2a", 0.25, 0.25, 0.7114], ["In", "2b", 0.25, 0.75, 0.7832], ["Cl", "4e", 0.25, 0.5224, 0.7875], ["Cl", "4f", 0.5111, 0.25, 0.4269], ["Cl", "4f", 0.5158, 0.25, 0.9982]], "relaxed_in": "r²SCAN+rVV10", "starting_structure": "a calculated one from the Alexandria database"}, "values": {"filled_shells": {"Cs 5p": {"electrons_per_atom": 6.0, "centre_eV": -6.05, "lower_mark_eV": -6.1, "upper_mark_eV": -6.0}, "Rb 4p": {"electrons_per_atom": 6.0, "centre_eV": -8.37, "lower_mark_eV": -8.4, "upper_mark_eV": -8.3}, "In 5s": {"electrons_per_atom": 0.8, "centre_eV": -5.82, "lower_mark_eV": -13.8, "upper_mark_eV": -4.2}, "In 5p": {"electrons_per_atom": 1.4, "centre_eV": null, "lower_mark_eV": null, "upper_mark_eV": -2.1}, "Cl 3p": {"electrons_per_atom": 5.6, "centre_eV": -0.9, "lower_mark_eV": -2.6, "upper_mark_eV": -0.2}}, "shares_within_0.3_eV_of_the_valence_band_top_percent": {"Cl 3p": 99, "the rest": 1}, "shares_within_0.3_eV_of_the_conduction_band_bottom_percent": {"In 5s": 44, "Cl 3p": 26, "the rest": 30}, "shares_of_the_highest_filled_state_percent": {"Cl 3p": 100}, "shares_of_the_lowest_empty_state_percent": {"In 5s": 41, "Cl 3p": 22, "the rest": 36}}, "ground_state": {"method": "r²SCAN+rVV10", "program": "our DFT code", "energy_above_hull_meV_per_atom": 28, "magnetic_order": "none"}, "notes_on_the_results": {"notes": ["Part of In 5p lies far down, among the s bands, which pull its lower mark down to −13.4 eV, and can pull its centre too, which comes out at −6.87 eV, so neither is given as a value.", "The highest energy at which Cs 5p holds most of the states is −5.96 eV, and the next band begins 1.55 eV above that. The highest energy at which Rb 4p holds most of the states is −8.31 eV, and the next band begins 2.15 eV above that."]}, "run_times": {"this_property": ["Our DFT code, r²SCAN+rVV10 single point with density of states (20 atoms, 36 k-points, 280-point k-mesh for the density of states): 65 s on 16 vCPUs (Intel Xeon)."]}}